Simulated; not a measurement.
{"formula": "Hf4ZnC2As", "space_group": "P-6m2", "property": "Bader charges", "method": {"name": "r²SCAN, with Bader's analysis of the density", "program": "our DFT code", "known_error": "In our tests on over 100 crystals, our DFT code's and VASP's mean charges of an element differed by 0.01 e in the median, and by about 0.3 e at most, in perchlorates, where our DFT code's match a calculation with all the electrons."}, "notes": ["Sites are numbered by element in the order of the structure's list, and are given only where an element's atoms differ by 0.05 e or more.", "A Bader charge is not an oxidation state: in a salt it's usually smaller, and in an alloy it also counts how the atoms share the space.", "Our own script averages the atoms' charges, and gives any maximum of the density on a bond between two like atoms of a non-metal or metalloid to those atoms.", "Electrons between the atoms, as in an electride, count as an atom's unless the density has a maximum there.", "The values leave out spin–orbit coupling."], "values": {"mean_charges_e": {"Hf": 1.75, "Zn": -1.1, "C": -2.25, "As": -1.41}, "charges_of_unlike_sites_e": {"Hf1": 1.83, "Hf2": 1.67}, "mean_basin_volumes_Å3": {"Hf": 13.3, "Zn": 23.9, "C": 14.4, "As": 22.3}}, "structure": {"cell": {"a": 3.347, "c": 13.235}, "sites": [["Hf", "2g", 0, 0, 0.3554], ["Hf", "2h", "1/3", "2/3", 0.1673], ["Zn", "1a", 0, 0, 0], ["C", "2i", "2/3", "1/3", 0.2616], ["As", "1d", "1/3", "2/3", 0.5]], "relaxed_in": "r²SCAN", "starting_structure": "a calculated one from the Open Quantum Materials Database"}, "ground_state": {"method": "r²SCAN", "program": "our DFT code", "energy_above_hull_meV_per_atom": 99, "magnetic_order": "none"}, "run_times": {"this_property": ["Our DFT code, r²SCAN single point with Bader charges (8 atoms, 900 k-points): 63 s on 4 vCPUs (AMD EPYC)."]}}